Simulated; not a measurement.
{"material": "Ag(001) on Mo₂N(100) (anti-anatase structure)", "family": "metal films on conducting carbides and nitrides", "design": {"metal": "Ag(001)", "substrate": "Mo2N(100)"}, "interface": "Ag(001) on Mo₂N(100) (anti-anatase structure)", "metal_structure": "fcc", "model": "A clean film on a clean face, at 0 K. It is strained to a common cell with at least six of its atoms to a layer, and never to a smaller one or a multiple of that, even where the two lattices match, so it usually meets the face at many different sites. The work of adhesion is the work to part them, or twice the metal's surface energy if that is less. The contact angle follows from it by the Young–Dupré equation.", "method": "r²SCAN+rVV10 with PAW at 450 eV, in the DFT code. The learned potential PET-MAD searched for the face's reconstruction and the film's placing, and DFT relaxed the lowest that it found, with the ceramic's lower half held and the film's outer layers rigid. There is no dipole correction. Each material's crystal and surface energy, and an insulator's band edges, were calculated once beforehand, and aren't among this design's timed runs.", "check_against_measurements": {"summary": "The work of adhesion was compared with published wetting, mostly read at second hand (Samsonov 1980, Xiao 1996, Nicholas 1998, Frage 2002, and others). Nearly all is of liquid drops, whose works were divided by 0.78, the median ratio of the liquids' measured tensions to the calculated surface energies. Only six pairs on these crystals were scored, too few for a verdict. Changes between Ag, Cu, Co and Ni on TiN were 0.89 J/m² off, against 1.68 for predicting none. The one change of substrate was 2.7 J/m² off, against a single doubtful angle for Co on ZrN, so the least change is supported only for a change of metal. On TiN and TiC, Ag, Cu, Co and Sn came out 0.5 to 1.2 J/m² too high. Pairs that reacted in the laboratory or were disputed were left out, though some are allowed here, such as Co on TiC. The angle was not scored, and the height is unchecked. Those six are all on the rock salt structure. Two that were found later, Cu on Mo₂C and Ag on Ti₂SnC, were missed by 0.1 and 0.2 J/m². The second was calculated to wet fully, so its value is just twice silver's surface energy. The other structures are unchecked, as are films of Sb, Bi and compounds.", "properties": {"work of adhesion": {"bar": "missed, with an error in a change of 1.30 J/m² where at most 0.45 was allowed, on 4 independent changes where 8 were needed", "least_change_taken_as_resolved": "1.5 J/m²"}}}, "caution": "Some of these results are doubtful; see the notes after them.", "work_of_adhesion_J_per_m2": 2.29, "work_to_part_J_per_m2": 2.29, "work_to_part_before_sides_relax_J_per_m2": 2.77, "work_to_part_by_PET_MAD_J_per_m2": 1.7, "given_back_as_sides_relax_J_per_m2": {"film": 0.33, "ceramic": 0.16}, "contact_angle_degrees": 40, "metal_surface_energy_J_per_m2": 1.29, "ceramic_surface_energy_mean_of_both_faces_J_per_m2": 2.39, "first_layer_above_highest_ceramic_atom_angstrom": 2.29, "first_layer_to_nearest_ceramic_atom": {"Ag–Mo": {"least_angstrom": 2.83, "mean_angstrom": 2.94, "film_atoms": 12, "film_atoms_near_the_least": 12, "near_means_within_angstrom": 0.35}, "Ag–N": {"least_angstrom": 2.47, "mean_angstrom": 3.0, "film_atoms": 12, "film_atoms_near_the_least": 6, "near_means_within_angstrom": 0.35}}, "in_the_top_angstrom_of_a_cell_of_the_bare_face": "2 N and 4 Mo", "area_angstrom2": 100.7, "film_principal_strains": [0.0379, -0.0263], "angle_as_laid_between_film_shortest_in_plane_bond_and_face_shortest_repeat_degrees": 28.0, "k_mesh": [3, 2, 1], "crystals": ["Mo₂N is indexed in I41/amd, with a = 4.248 Å, c = 7.903 Å, as DFT relaxed it. It started from the Crystallography Open Database's entry 1541975, which PET-MAD relaxed first."], "structure_relaxed_by_PET_MAD": {"cell_angstrom": [[4.248, 7.903, 0.0], [-8.495, 7.903, 0.0], [0.0, 0.0, 26.285]], "elements": ["Mo", "Mo", "Mo", "Mo", "Mo", "Mo", "Mo", "Mo", "Mo", "Mo", "Mo", "Mo", "N", "N", "N", "N", "N", "N", "Mo", "Mo", "Mo", "Mo", "Mo", "Mo", "Mo", "Mo", "Mo", "Mo", "Mo", "Mo", "N", "N", "N", "N", "N", "N", "Mo", "Mo", "Mo", "Mo", "Mo", "Mo", "Mo", "Mo", "Mo", "Mo", "Mo", "Mo", "N", "N", "N", "N", "N", "N", "Mo", "Mo", "Mo", "Mo", "Mo", "Mo", "Mo", "Mo", "Mo", "Mo", "Mo", "Mo", "N", "N", "N", "N", "N", "N", "Ag", "Ag", "Ag", "Ag", "Ag", "Ag", "Ag", "Ag", "Ag", "Ag", "Ag", "Ag", "Ag", "Ag", "Ag", "Ag", "Ag", "Ag", "Ag", "Ag", "Ag", "Ag", "Ag", "Ag", "Ag", "Ag", "Ag", "Ag", "Ag", "Ag", "Ag", "Ag", "Ag", "Ag", "Ag", "Ag", "Ag", "Ag", "Ag", "Ag", "Ag", "Ag", "Ag", "Ag", "Ag", "Ag", "Ag", "Ag"], "positions_angstrom": [[-6.37, 7.918, 5.732], [2.125, 7.918, 5.732], [-2.122, 7.918, 5.732], [-2.123, 12.043, 5.71], [2.125, 4.14, 5.71], [-2.123, 4.14, 5.71], [-4.248, 9.873, 5.732], [0.0, 1.969, 5.732], [0.0, 9.873, 5.732], [-4.247, 13.65, 5.711], [0.001, 5.746, 5.711], [-4.247, 5.746, 5.711], [-2.124, 10.008, 5.5], [-6.372, 10.008, 5.5], [-2.124, 2.104, 5.5], [-4.247, 7.781, 5.5], [-4.247, 15.684, 5.5], [0.001, 7.781, 5.5], [-4.248, 11.745, 7.729], [-0.0, 3.841, 7.729], [-0.0, 11.745, 7.729], [-4.248, 8.014, 7.729], [-0.0, 0.11, 7.729], [-0.0, 8.014, 7.729], [-6.372, 6.038, 7.729], [2.124, 6.038, 7.729], [-2.124, 6.038, 7.729], [-2.124, 9.769, 7.729], [-6.372, 9.769, 7.729], [2.124, 9.769, 7.729], [-4.248, 13.831, 7.729], [-0.0, 5.928, 7.729], [-4.248, 5.928, 7.729], [-2.124, 11.855, 7.729], [2.124, 3.952, 7.729], [-2.124, 3.952, 7.729], [-6.37, 7.704, 9.885], [2.122, 7.716, 9.891], [-2.124, 7.708, 9.915], [-2.113, 11.934, 9.963], [2.124, 4.037, 9.943], [-2.129, 4.038, 9.988], [-4.244, 10.073, 9.893], [0.0, 2.184, 9.889], [0.003, 10.078, 9.92], [-4.245, 13.749, 9.944], [-0.007, 5.845, 9.958], [-4.24, 5.841, 9.986], [-2.124, 9.815, 9.871], [-6.371, 9.816, 9.862], [-2.12, 1.919, 9.879], [-4.255, 7.963, 9.878], [-0.003, 0.069, 9.862], [-0.004, 7.968, 9.875], [-4.249, 11.701, 11.901], [-0.014, 3.839, 11.917], [-4.243, 3.762, 11.974], [-4.282, 7.984, 11.942], [0.03, 0.081, 11.915], [0.004, 8.05, 11.959], [-2.112, 13.958, 11.917], [2.119, 6.098, 11.902], [-2.131, 6.132, 11.974], [-2.131, 9.76, 11.95], [-6.403, 9.817, 11.912], [2.155, 9.814, 11.943], [-4.251, 13.81, 12.034], [-0.004, 5.956, 12.041], [-4.252, 5.889, 12.079], [-2.124, 11.845, 12.051], [-6.373, 11.892, 12.037], [-2.124, 4.003, 12.083], [-6.109, 15.689, 14.162], [-4.254, 17.802, 14.131], [-6.2, 19.959, 14.609], [-8.696, 21.561, 14.614], [-10.633, 23.71, 14.129], [-2.516, 20.084, 14.35], [-4.403, 22.351, 14.602], [-6.691, 23.881, 14.269], [-8.763, 25.808, 14.15], [-8.163, 17.631, 14.289], [-6.218, 27.046, 14.624], [-8.09, 29.312, 14.349], [-5.337, 12.926, 16.458], [-4.015, 15.599, 16.244], [-5.72, 17.977, 16.572], [-8.245, 19.47, 16.591], [-10.759, 21.01, 16.64], [-2.38, 18.035, 16.251], [-4.143, 20.509, 16.631], [-6.651, 22.059, 16.582], [-9.188, 23.548, 16.574], [-2.833, 23.314, 16.723], [-5.348, 24.732, 16.625], [-7.868, 26.145, 16.723], [-5.169, 16.152, 18.747], [-3.753, 18.787, 18.747], [-6.231, 20.104, 18.747], [-8.708, 21.421, 18.747], [-11.186, 22.739, 18.747], [-2.337, 21.421, 18.747], [-4.815, 22.739, 18.747], [-7.292, 24.056, 18.747], [-9.77, 25.373, 18.747], [-7.646, 17.47, 18.747], [-5.877, 26.69, 18.747], [-8.354, 28.008, 18.747], [-4.638, 14.177, 20.785], [-3.222, 16.811, 20.785], [-5.7, 18.128, 20.785], [-8.178, 19.446, 20.785], [-10.655, 20.763, 20.785], [-1.806, 19.446, 20.785], [-4.284, 20.763, 20.785], [-6.762, 22.08, 20.785], [-9.239, 23.397, 20.785], [-2.868, 23.397, 20.785], [-5.346, 24.714, 20.785], [-7.824, 26.032, 20.785]]}, "structure_relaxed_by_DFT": {"cell_angstrom": [[4.248, 7.903, 0.0], [-8.495, 7.903, 0.0], [0.0, 0.0, 26.285]], "elements": ["Mo", "Mo", "Mo", "Mo", "Mo", "Mo", "Mo", "Mo", "Mo", "Mo", "Mo", "Mo", "N", "N", "N", "N", "N", "N", "Mo", "Mo", "Mo", "Mo", "Mo", "Mo", "Mo", "Mo", "Mo", "Mo", "Mo", "Mo", "N", "N", "N", "N", "N", "N", "Mo", "Mo", "Mo", "Mo", "Mo", "Mo", "Mo", "Mo", "Mo", "Mo", "Mo", "Mo", "N", "N", "N", "N", "N", "N", "Mo", "Mo", "Mo", "Mo", "Mo", "Mo", "Mo", "Mo", "Mo", "Mo", "Mo", "Mo", "N", "N", "N", "N", "N", "N", "Ag", "Ag", "Ag", "Ag", "Ag", "Ag", "Ag", "Ag", "Ag", "Ag", "Ag", "Ag", "Ag", "Ag", "Ag", "Ag", "Ag", "Ag", "Ag", "Ag", "Ag", "Ag", "Ag", "Ag", "Ag", "Ag", "Ag", "Ag", "Ag", "Ag", "Ag", "Ag", "Ag", "Ag", "Ag", "Ag", "Ag", "Ag", "Ag", "Ag", "Ag", "Ag", "Ag", "Ag", "Ag", "Ag", "Ag", "Ag"], "positions_angstrom": [[-6.37, 7.918, 5.732], [2.125, 7.918, 5.732], [-2.122, 7.918, 5.732], [-2.123, 12.043, 5.71], [2.125, 4.14, 5.71], [-2.123, 4.14, 5.71], [-4.248, 9.873, 5.732], [0.0, 1.969, 5.732], [0.0, 9.873, 5.732], [-4.247, 13.65, 5.711], [0.001, 5.746, 5.711], [-4.247, 5.746, 5.711], [-2.124, 10.008, 5.5], [-6.372, 10.008, 5.5], [-2.124, 2.104, 5.5], [-4.247, 7.781, 5.5], [-4.247, 15.684, 5.5], [0.001, 7.781, 5.5], [-4.248, 11.745, 7.729], [0.0, 3.841, 7.729], [0.0, 11.745, 7.729], [-4.248, 8.014, 7.729], [0.0, 0.11, 7.729], [0.0, 8.014, 7.729], [-6.372, 6.038, 7.729], [2.124, 6.038, 7.729], [-2.124, 6.038, 7.729], [-2.124, 9.769, 7.729], [-6.372, 9.769, 7.729], [2.124, 9.769, 7.729], [-4.248, 13.831, 7.729], [0.0, 5.928, 7.729], [-4.248, 5.928, 7.729], [-2.124, 11.855, 7.729], [2.124, 3.952, 7.729], [-2.124, 3.952, 7.729], [-6.367, 7.706, 9.873], [2.117, 7.739, 9.852], [-2.123, 7.734, 9.901], [-2.118, 11.942, 9.917], [2.125, 4.025, 9.909], [-2.128, 4.049, 9.943], [-4.242, 10.047, 9.853], [-0.005, 2.175, 9.873], [-0.002, 10.054, 9.899], [-4.249, 13.761, 9.908], [-0.007, 5.848, 9.921], [-4.244, 5.833, 9.941], [-2.124, 9.846, 9.902], [-6.373, 9.83, 9.876], [-2.118, 1.95, 9.901], [-4.254, 7.932, 9.9], [0.0, 0.052, 9.877], [-0.0, 7.944, 9.9], [-4.23, 11.84, 11.908], [-0.003, 3.955, 11.934], [-4.248, 3.853, 11.988], [-4.285, 8.023, 11.946], [0.027, 0.148, 11.918], [-0.005, 8.118, 11.984], [-2.122, 13.827, 11.933], [2.105, 5.947, 11.908], [-2.125, 6.029, 11.988], [-2.121, 9.662, 11.988], [-6.4, 9.736, 11.916], [2.16, 9.762, 11.947], [-4.265, 13.908, 12.002], [0.006, 6.047, 11.991], [-4.258, 5.945, 12.033], [-2.131, 11.734, 11.988], [-6.356, 11.782, 12.003], [-2.114, 3.936, 12.036], [-6.115, 15.647, 14.08], [-4.258, 17.814, 14.079], [-6.142, 20.054, 14.573], [-8.752, 21.453, 14.575], [-10.616, 23.691, 14.076], [-2.693, 20.206, 14.353], [-4.472, 22.471, 14.605], [-6.823, 23.804, 14.274], [-8.754, 25.845, 14.074], [-8.056, 17.687, 14.274], [-6.159, 26.933, 14.608], [-7.928, 29.206, 14.35], [-5.32, 12.891, 16.354], [-4.011, 15.579, 16.158], [-5.669, 18.001, 16.514], [-8.183, 19.443, 16.55], [-10.708, 20.918, 16.641], [-2.365, 18.052, 16.158], [-4.185, 20.588, 16.637], [-6.711, 22.065, 16.55], [-9.225, 23.513, 16.517], [-2.78, 23.323, 16.651], [-5.329, 24.71, 16.539], [-7.877, 26.105, 16.651], [-5.152, 16.146, 18.639], [-3.736, 18.78, 18.639], [-6.214, 20.097, 18.639], [-8.691, 21.415, 18.639], [-11.169, 22.732, 18.639], [-2.32, 21.415, 18.639], [-4.798, 22.732, 18.639], [-7.275, 24.049, 18.639], [-9.753, 25.366, 18.639], [-7.629, 17.463, 18.639], [-5.86, 26.684, 18.639], [-8.337, 28.001, 18.639], [-4.621, 14.17, 20.676], [-3.205, 16.804, 20.676], [-5.682, 18.122, 20.676], [-8.16, 19.439, 20.676], [-10.638, 20.756, 20.676], [-1.789, 19.439, 20.676], [-4.267, 20.756, 20.676], [-6.744, 22.073, 20.676], [-9.222, 23.39, 20.676], [-2.851, 23.39, 20.676], [-5.328, 24.708, 20.676], [-7.806, 26.025, 20.676]]}, "notes_on_the_results": {"warnings": ["The first layer's atoms have moved sideways against one another by 0.9 Å in rms, so that layer has turned or rearranged under the rest of the film, and the results are for that structure. In PET-MAD this placing takes 1.70 J/m² to part, against a median of 1.70 for all 16.", "Relaxed from where they part, the two sides would give 2.41 J/m². The work to part is less, since a side lies lower when it's relaxed as it was first made."]}, "run_times": ["search of a film's placings with PET-MAD (120 atoms): 105 s on 16 vCPUs (AMD EPYC).", "r²SCAN+rVV10 relaxation of a slab, 5 runs (48 to 120 atoms): 37 to 444 s each on 16 vCPUs (AMD EPYC)."]}